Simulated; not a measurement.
{"fragment": "chd", "formula": "C6H8", "abbreviations": {"chd": "1,3-cyclohexadiene, C6H8"}, "face": "tetragonal MoSi₂(110)", "about": "Part of a network of reactions for the thermal atomic layer deposition of MoSi2 on itself. The slab was cut from the crystal at rev-vdW-DF2's lattice (a = 3.215, c = 7.867 Å), and is 6.8 Å thick, with its lowest 50% of atoms held and Mo and Si outermost. In rev-vdW-DF2 its surface energy is 8% above that of the lowest face that was tried, (112), at chemical potentials midway between those of the film's equilibria with its two neighbouring solids. In rev-vdW-DF2's tests of this slab with Cl, CO and an adatom, a finer k-mesh than the energies' moved an energy of adsorption by up to 0.005 eV (0.2%), a wider cell (where the site was the same) by 0.007 eV (0.3%), and more held layers by 0.04 eV (2.1%), where the percentages are of those energies' mean size. The film is taken to be this form of the crystal, though it may grow in another, or be amorphous.", "method": "Plane-wave PAW DFT. rev-vdW-DF2 made the structures and vibrations, from starts that learned potentials proposed, and r²SCAN+rVV10, optB88-vdW and RPBE are single points on those structures. optB88-vdW is close kin to rev-vdW-DF2, so their agreement shows little, and RPBE has no dispersion, so it binds large fragments too weakly. A star marks what is adsorbed. Each fragment is alone in its cell on a clean face, where a film that grows is crowded and rough. Energies are electronic, with no zero-point energy unless they say so. The slab is Mo28Si56, with its lowest 42 atoms held, in a cell of 1.25 nm² by 25 Å, with a dipole correction. Its k-mesh is 2×2 shifted for structures and 3×3 for energies, which are extrapolated from a Gaussian smearing of 0.2 eV. Each energy had a search for lower electronic states. rev-vdW-DF2's also tested for a magnet, and the other methods have spin only where it found one. Free molecules and solids were relaxed in rev-vdW-DF2 too, in cells and meshes of their own, and each method has one cutoff for them and the slab. Atoms count as bonded within 1.22 times the sum of their covalent radii plus 0.1 Å, and hollows of different stacking aren't told apart. Wavenumbers are with the slab held still, so by the reduced mass the stretch of a bond to one of its atoms is too low, by up to about half where that atom is much the lighter.", "search": "The learned potential PET-MAD relaxed 112 starts, which were made by docking it at random sites. It then tried 96 changes to the lowest. Another learned potential relaxed 144 more starts. DFT relaxed 5 of the proposed structures.", "known_errors": ["Against 9 binding energies of H, O and small molecules on Ru, Rh and Ir, derived from measurements, the mean absolute error was 0.33 eV (29% of the mean size) in rev-vdW-DF2, 0.49 (43%) in r²SCAN+rVV10, 0.33 (29%) in optB88-vdW and 0.29 (25%) in RPBE. In rev-vdW-DF2, all of them were too strong. RPBE's error is mostly that of NH₃ and two alkanes, which it binds too weakly or not at all. In rev-vdW-DF2, 7 differences between them of over 0.2 eV (0.61 on average) were 25% off, and 100% had the right sign. So rev-vdW-DF2 missed our pass mark (0.2 eV and 25%, with differences under 50% off and 85% right in sign). Trends between faces are barely tested. No measured case had a halogen, a precursor or a large ligand, or was on Mo or a compound.", "A random 75 early fragments were searched again, about three times as hard and from another seed. In rev-vdW-DF2 that found a state over 0.1 eV lower (3% of a mean formation energy) in 6 of them, by at most 0.8 eV. The larger ones among them had had about 50 to 65 starts on PET-MAD, where later ones have 112."], "first_starts_that_became_something_else_on_PET-MAD": {"cyclo[CCHCH2CH2CHCH]* + H*": 3}, "adsorption_energy_eV": {"reaction": "chd(g) → chd*", "rev-vdW-DF2": -1.95, "r²SCAN+rVV10": -2.09, "optB88-vdW": -1.83, "RPBE": -0.37, "range": "1.72 eV, 110% of their mean size (0.26 eV without RPBE)", "signs": "agree"}, "formation_energy_eV": {"reaction": "6 CH4(g) → chd* + 8 H2(g)", "rev-vdW-DF2": 4.6, "r²SCAN+rVV10": 5.31, "optB88-vdW": 4.67, "RPBE": 6.89, "range": "2.29 eV, 43% of their mean size (0.71 eV without RPBE)", "signs": "agree"}, "desorption": {"about": "Whole, by detailed balance with an ideal gas, assuming that every collision sticks with no barrier, on 15 sites a nm². It may react sooner. The adsorbate's atoms vibrate harmonically on a rigid slab, with imaginary modes and those under 50 cm⁻¹ raised to that, which understates the entropy of what is loosely bound.", "°C": [200, 300, 400], "rev-vdW-DF2_zero_point_change_on_adsorbing_eV": 0.0, "free_energy_of_adsorption_at_10_Pa_eV": {"rev-vdW-DF2": [-0.53, -0.24, 0.06], "r²SCAN+rVV10": [-0.68, -0.38, -0.09], "optB88-vdW": [-0.41, -0.12, 0.18]}, "log10_rate_constant_per_s": {"rev-vdW-DF2": [-1.7, 1.8, 4.3], "r²SCAN+rVV10": [-3.2, 0.6, 3.2], "optB88-vdW": [-0.5, 2.9, 5.2], "range": [2.7, 2.3, 2.0]}, "unbound_at_this_structure_or_too_weakly_bound_for_a_rate_in": ["RPBE"]}, "in_rev-vdW-DF2": {"bonded": "C to 1 Mo (×2); C to 1 Si; C to 1 Mo and 1 Si; H to 1 Mo", "bonds_to_the_slab_Å": {"C1–Mo(s)": [2.42], "C3–Si(s)": [1.94], "C5–Si(s)": [1.97], "C5–Mo(s)": [2.65], "H6–Mo(s)": [2.11], "C13–Mo(s)": [2.49]}, "own_bonds_Å": {"C1–C3": 1.49, "C3–C5": 1.52, "C5–H6": 1.15, "C5–C7": 1.54, "C7–C10": 1.54, "C1–C13": 1.4, "C10–C13": 1.52}, "bader_charge_e": -1.4, "bader_charges_e": {"C1": -0.16, "C3": -0.55, "C5": -0.59, "C7": 0.05, "C10": 0.04, "C13": -0.14}, "work_function_eV": {"clean": 4.45, "with_it": 3.98}, "d_band_centre_of_the_bonded_atoms_when_clean_eV": -0.11, "largest_move_of_a_slab_atom_Å": 0.21, "wavenumbers_cm-1": "102 144 180 212 242 276 388 442 506 540 624 731 747 812 846 858 889 934 966 1006 1028 1046 1081 1147 1166 1197 1234 1251 1304 1332 1343 1411 1429 1460 2441 2874 2879 2897 2926 2946 3018 3054", "poses_and_their_eV_above_it_on_the_structures_mesh": [["C to 1 Mo (×2); C to 1 Si; C to 1 Mo and 1 Si; H to 1 Mo", 0.0], ["C to 1 Si; C to 1 Mo (×2); C to 1 Mo and 1 Si; H to 1 Mo", 0.01], ["C to 1 Mo (×2); C to 1 Si (×2)", 0.27], ["C to 1 Mo (×2); C to 1 Si (×2); H to 1 Mo", 0.43], ["C to 1 Mo (×2)", 0.63]], "structure_Å": "C1 0.00 0.00 2.16; H2 -0.81 0.71 2.38; C3 -0.38 -1.42 1.89; H4 -1.15 -1.81 2.59; C5 0.83 -2.33 1.79; H6 0.45 -3.41 1.89; C7 1.81 -2.12 2.96; H8 2.65 -2.83 2.90; H9 1.26 -2.34 3.90; C10 2.32 -0.67 2.98; H11 3.29 -0.61 2.45; H12 2.54 -0.38 4.02; C13 1.33 0.34 2.44; H14 1.52 1.38 2.74; Mo(s) 0.88 0.68 0.01; Si(s) -1.05 -1.45 0.07; Si(s) 1.73 -1.94 0.08; Mo(s) -0.02 -4.01 -0.08"}, "run_times": ["a search for a fragment's poses with the learned potential PET-MAD (98 atoms): 942 s on 16 vCPUs (Intel Xeon).", "relaxations with a learned potential, and not DFT (98 atoms): 24 s on one shared H100.", "rev-vdW-DF2 relaxation of a slab, 6 runs (84 to 98 atoms): 23 to 330 s each on 16 vCPUs (AMD EPYC, Intel Xeon).", "rev-vdW-DF2 single point on a slab, with a search for lower electronic states, 3 runs (84 to 98 atoms): 23 to 626 s each on 16 vCPUs (AMD EPYC, Intel Xeon).", "r²SCAN+rVV10 single point on a slab, with a search for lower electronic states, 2 runs (84 to 98 atoms): 89 to 211 s each on 16 vCPUs (AMD EPYC, Intel Xeon).", "optB88-vdW single point on a slab, with a search for lower electronic states, 2 runs (84 to 98 atoms): 34 to 117 s each on 16 vCPUs (AMD EPYC, Intel Xeon).", "RPBE single point on a slab, with a search for lower electronic states, 2 runs (84 to 98 atoms): 37 to 73 s each on 16 vCPUs (AMD EPYC, Intel Xeon).", "rev-vdW-DF2 force constants of an adsorbate by finite differences in the DFT code, 3 runs (98 atoms): 377 to 1,078 s each on 16 vCPUs (AMD EPYC, Intel Xeon)."]}